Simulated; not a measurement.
{"formula": "Ag2Al2Te3Se", "space_group": "C2", "property": "point defect", "of": {"defect": "Se vacancy"}, "method": {"name": "r²SCAN+rVV10 supercell at one k-point, searched from several starting structures in PBEsol, corrected for its size, and set against HSE06's band edges", "program": "VASP 6.6.1, with our DFT code for the band edges and the permittivity, and pydefect 0.10.1 for the correction", "known_error": "Seven anion vacancies' levels were 0.6 eV from measured ones on average; formation energies were 0.5 eV off for Schottky and Frenkel pairs, nearly all in halides, and a like calculation of neutral oxygen vacancies was 0.8 eV off."}, "notes": ["Charges from +2 to −2 were calculated, in a supercell of 48 atoms whose images lie 11.6 Å apart. There, at one mean-value k-point, away from Γ, VASP relaxed 13 defect structures with PBEsol, and then, with r²SCAN+rVV10, the best at each charge that the defect held. A relaxation stops, often at its first step in the second functional, once it is predicted to gain under 4 meV more in the first or 8 meV in the second, and that gain is counted. One that runs out of steps may have up to 50 meV left. The size correction (after Kumagai and Oba) uses a static permittivity of 9.1 to 9.4 by axis.", "The remaining notes are on the crystal's structure and ground state.", "r²SCAN+rVV10 puts Cu's and Ag's filled d levels too high, so such a compound's gap is typically 0.6 to 1.1 eV too narrow, and can close.", "With spin–orbit coupling a gap in r²SCAN+rVV10 is usually too narrow, so it needn't be nearer the real one than the gap without."], "caution": "Some of these results are doubtful; see the notes after them.", "values": {"host_band_gap_eV": 2.07, "stable_charges": [2, 0, -1, -2], "transition_levels": [{"charges": "+2/0", "above_valence_band_eV": 0.2, "below_conduction_band_eV": 1.87}, {"charges": "0/-1", "above_valence_band_eV": 1.47, "below_conduction_band_eV": 0.59}, {"charges": "-1/-2", "above_valence_band_eV": 1.91, "below_conduction_band_eV": 0.15}], "formation_energy_with_fermi_level_at_valence_band_top_eV": {"+2": 1.49, "+1": 2.66, "0": 1.88, "-1": 3.36, "-2": 5.27}, "formation_energy_with_fermi_level_in_mid_gap_eV": 1.88, "growth_for_these_energies": {"favours_the_defect": "most", "chemical_potentials_from_elements_at_0_K_eV": {"Se": -0.93}, "in_equilibrium_with": ["the phases into which the crystal would decompose, in its place", "elemental Ag", "solid AgAlTe₂ from the Materials Project", "solid Ag₂Te from our own calculations", "solid Al₂Se₃ (structure by analogy)"]}, "opposite_growth": {"chemical_potentials_from_elements_at_0_K_eV": {"Se": -0.68}, "in_equilibrium_with": ["the phases into which the crystal would decompose, in its place", "elemental Te", "solid AgAlTe₂ from the Materials Project", "solid Ag₂Te from our own calculations", "solid Al₂Se₃ (structure by analogy)"], "adds_to_formation_energy_eV": 0.25}, "unpaired_electrons": {"+2": 0, "0": 0, "-1": 1, "-2": 0}, "capture_of_a_carrier": {"charge_before": -1, "captures": "hole", "zero_phonon_line_eV": 1.47, "relaxation_energy_eV": 0.2, "mean_phonon_energy_meV": 20, "huang_rhys_factor": 10.1, "classical_barrier_to_nonradiative_capture_eV": 2.04, "emission_peak_if_radiative_eV": 1.28, "emission_width_at_300_K_eV": 0.24}}, "structure": {"cell": {"a": 13.175, "b": 6.289, "c": 6.218, "beta": 117.11}, "sites": [["Ag", "4c", 0.1188, 0, 0.8582], ["Al", "4c", 0.1205, 0.4774, 0.3822], ["Te", "2a", 0, 0.7102, 0], ["Te", "4c", 0.25, 0.7346, 0.7307], ["Se", "2b", 0, 0.27, 0.5]], "relaxed_in": "r²SCAN+rVV10", "starting_structure": "a calculated one from the Open Quantum Materials Database"}, "ground_state": {"method": "r²SCAN+rVV10", "program": "our DFT code", "energy_above_hull_meV_per_atom": 15, "magnetic_order": "none"}, "notes_on_the_results": {"notes": ["Aligned by the mean electrostatic potential, HSE06's valence-band top lies 0.33 eV below r²SCAN+rVV10's, and its conduction-band bottom 0.13 eV above r²SCAN+rVV10's, whose gap is 1.61 eV with the supercell's settings. These values leave out spin–orbit coupling, which narrows the ground state's gap by 0.13 eV. Unless it is said below, a deep level stays put while those edges move, so its depth changes by that edge's shift.", "The level (+2/0) takes more than one electron at once (negative U), and there the charge +1 lies 0.97 eV higher.", "At a charge of +2, one Al atom nearby moves 1.2 Å away from the site, and then has 3 Te at 2.51 to 2.57 Å and 1 Ag at 2.82 Å, while one other Al atom moves 1.2 Å away from the site. At a charge of 0, one Ag atom nearby moves 1.3 Å towards the site, and then has 1 Ag at 2.70 Å, 2 Al at 2.81 to 2.91 Å and 2 Te at 2.94 to 3.08 Å, while one other Ag atom moves 1.3 Å towards the site. At a charge of −1, with one unpaired electron and 69% of the atoms' spin on two Al, two Ag and two Te, one Ag atom nearby moves 1.4 Å towards the site, and then has 2 Al at 2.67 to 2.87 Å, 1 Ag at 2.69 Å and 2 Te at 2.95 to 3.20 Å, while one other Ag atom moves 1.3 Å towards the site. At a charge of −2, one Ag atom nearby moves 1.4 Å towards the site, and then has 1 Ag at 2.65 Å, 2 Al at 2.66 to 2.79 Å and 1 Te at 2.91 Å, while one other Ag atom moves 1.4 Å towards the site.", "These energies put the crystal 16 meV per atom above its competing phases of other formulas, which is within the functional's error, so it is taken as level with them, which narrows the chemical potentials' range or fixes them.", "At a charge of −1 the defect can capture a hole from the valence-band top, which frees 1.47 eV. The atoms then move, by 5.7 amu^½ Å in mass-weighted distance, and give 0.20 eV to phonons, so the emission peaks at 1.28 eV. Of that relaxation, 0.04 eV is the correction for the cell's size, mostly for the ions' polarisation beyond it. The motion and its forces are only those within the cell. By the forces that set off that motion, the phonons' mean energy is 20 meV, and so the Huang–Rhys factor is 10. That makes the band 0.15 eV wide at half its height in the cold, and 0.24 eV at 300 K. The two states' parabolas cross 2.0 eV up, which is the classical barrier to capture without light. Any error in HSE06's gap passes into these energies. Stiff modes rule the phonons' mean energy, so the Huang–Rhys factor is a lower bound. In our tests in GaN, this method's emission peaks were 0.15 to 0.9 eV too low.", "That near the valence-band top, and at so high a charge, (+2/0) may not lie in the gap at all, given the error of the correction for the cell's size. That near the conduction-band bottom, and at so high a charge, (−1/−2) may not lie in the gap at all, given the error of the correction for the cell's size.", "The level (+2/0) lies inside r²SCAN's own valence band, and would leave the gap if it moved with that edge to HSE06's. Only the nearest neighbours are listed, so longer bonds may be left out."]}, "run_times": {"this_property": ["Our DFT code, r²SCAN single point, 2 runs (8 atoms): 12 s (48 k-points) and 15 s (180 k-points) on 4 vCPUs (AMD EPYC).", "Our DFT code, r²SCAN single point with band energies, 3 runs (8 atoms): from 7 s (48 k-points, bands at 5 k-points) to 23 s (75 k-points, bands at 4 k-points) on 4 vCPUs, summing to 46 s.", "Our DFT code, HSE06 single point with band energies (8 atoms, 50 k-points, bands at 3 k-points): 1.7 min on 16 vCPUs (AMD EPYC).", "Our DFT code, r²SCAN DFPT Γ-point phonons, permittivity and Born charges with their ground state (8 atoms, 72 k-points, 6×6×6 k-mesh for the density and further k-points of its own for the field's response): 6 s on one H100 GPU.", "pydefect, finite-size charge corrections, 15 runs: 2 to 3 s each on 4 vCPUs (AMD EPYC), summing to 38 s.", "Its runs, timed or not, include those on the perfect crystal, and any on an element, but not those behind its hull of competing phases."]}}